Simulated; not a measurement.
{"formula": "CrMn2As4", "space_group": "C2/m", "property": "magnetocrystalline anisotropy and orbital moments", "method": {"name": "r²SCAN with spin–orbit coupling, in the projected form, by second variation, summed by tetrahedra, without the spins' canting", "program": "dft", "known_error": "On 20 ferromagnetic metals in our tests, given their measured structures and orders, it had the measured easy direction for 16 and the anisotropy constant within a factor of two for 10, but another order can reverse its sign. r²SCAN has no unique form for spins that can tilt. On 60 random magnets with small cells, in the DFT code but with smearing, older PAW data and coarser k-meshes, the spin–orbit part in its multicollinear form, which we trust less, differed from the projected form's by a median of 21%, and had the other sign for 6."}, "notes": ["These values belong to the calculated collinear order, which may well not be the real one, and another order would have others.", "The anisotropy field is 2K/M, the magnetic hardness is √(K/μ₀M²), and the bound on the energy product is for a coercivity as large as that field.", "The anisotropy is for 0 K, and includes the dipolar energy. We haven't tested the orbital moments against measurements.", "An element's sites are numbered as they come in the structure.", "The remaining notes are on the crystal's structure and ground state.", "r²SCAN puts the magnetic metals Cr, Fe and Co too low in energy beside many of their compounds, so one that has been made can seem unstable, most of all where that element is among its competing phases.", "r²SCAN can give a metal moments that are too large, or that the real one lacks, and can choose the wrong order."], "structure": {"cell": {"a": 12.806, "b": 3.588, "c": 6.308, "beta": 118.91}, "sites": [["Cr", "2a", 0, 0, 0], ["Mn", "4i", 0.26, 0, 0.2708], ["As", "4i", 0.1217, 0, 0.4511], ["As", "4i", 0.3723, 0, 0.0367]], "relaxed_in": "r²SCAN", "starting_structure": "a calculated one from the Alexandria database"}, "values": {"anisotropy_constant_MJ_per_m3": 0.05, "anisotropy_energy_meV_per_magnetic_atom": 0.013, "easy_axis": "[0.51 0 1]", "hard_axis": "[−0.45 0 1]", "direction_is_clear_of_the_k_point_error": true, "anisotropy_field_T": 0.16, "magnetic_hardness_parameter": 0.32, "bound_on_the_energy_product_kJ_per_m3": 79, "spin_magnetisation_T": 0.78, "orbital_moments_μB": {"spins along [0.51 0 1]": {"Cr": -0.014, "Mn": 0.018, "As1": 0.004, "As2": 0.002}, "spins along b": {"Cr": -0.015, "Mn": 0.019, "As1": 0.0, "As2": 0.006}}}, "ground_state": {"method": "r²SCAN", "program": "dft", "energy_above_hull_meV_per_atom": 81, "magnetic_order": "ferromagnetic"}, "notes_on_the_results": {"notes": ["Spin–orbit coupling is added to the collinear state by second variation. In r²SCAN the spin moments within atomic spheres are Cr 2.70, Mn 3.30, As1 −0.24, As2 −0.23 μB. The magnetic atoms are taken to be those of Cr and Mn.", "The easiest direction is [0.51 0 1]. Spins along b cost 0.0131 meV per magnetic atom more, and along [−0.45 0 1], the hardest, 0.0957. The barrier between the first two is K = 0.050 MJ/m³, to within about 0.013 from the k-points and how they are summed.", "In meV per magnetic atom, the energy along b less that along [0.51 0 1] is made of +0.0081 from spin–orbit coupling in second variation with smearing, +0.0027 from removing the smearing and +0.0023 from the dipolar fields between the atoms (without a sample's shape). Half the change in each element's spin–orbit energy is Cr −0.0025, Mn +0.0038, As +0.0069. That splits what two elements cause together equally between them, and would add up to the first part if second order were exact.", "Orbital moments are means over a site's atoms, projected on orthogonalised (Löwdin) atomic orbitals, in second variation, and positive where parallel to the atom's spin.", "The dipolar part is summed over the spin density of the run without spin–orbit coupling. It leaves out each atom's field on itself, taking an atom to be all the points that lie nearest to it. With touching spheres as the atoms, it would be +0.0018 meV per magnetic atom, in place of +0.0023.", "In its projected form, r²SCAN sees the spin density only along the direction that is being tested, so a tilt of the spins away from that direction has no exchange field. Symmetry lets the spins cant when they lie along some of these directions. The projected form leaves out the energy of that canting, which can exceed the whole anisotropy, and reverse its sign.", "The finest k-mesh has 3,072 points. The directions' energies are summed on it by tetrahedra, which have no smearing but converge more slowly with the k-mesh. The density, the spin and orbital moments and the elements' shares have a Gaussian smearing of 0.1 eV. The PAW data and the cutoff, of 528 eV, are the defaults of the DFT code."]}, "run_times": {"this_property": ["r²SCAN single point (7 atoms, 384 k-points, spin-polarised): 63 s on 4 vCPUs (Intel Xeon).", "NumPy and SciPy, dipolar sum over the spin density: 5 s on 4 vCPUs (Intel Xeon).", "r²SCAN single point with force-theorem magnetic anisotropy, continued from the converged state, 2 runs (7 atoms, 384 k-points, spin-polarised): 2.4 min and 9.6 min (3,072-point k-mesh for the non-self-consistent bands) on 4 vCPUs (Intel Xeon).", "Together these used 53 vCPU-minutes."]}}